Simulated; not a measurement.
{"formula": "C11H11N9O3", "space_group": "P-1", "property": "electric field gradients and quadrupole couplings", "method": {"name": "r²SCAN+rVV10", "program": "dft", "known_error": "In our tests on 74 crystals, 83 quadrupole couplings of various elements lay typically 10% from the measured ones, and within 25% four times in five, though small ones can be far off."}, "notes": ["The gradients are for atoms at rest. Vzz is the tensor's principal value of largest size. A coupling is the size of eQVzz/h, for the isotope's tabulated quadrupole moment Q (Stone, IAEA, INDC(NDS)-0833, 2021). A site's number counts its element's sites in the structure's order.", "Our tests had no ²H, and no ¹⁴N in a molecule. Where water or a CH₃, NH₃ or NH₄ group turns, a measured coupling is an average, and can be far smaller.", "The remaining notes are on the crystal's structure and ground state.", "In a crystal of molecules, the gap in r²SCAN+rVV10 was typically 35 to 45% narrower than by G₀W₀ in our tests."], "caution": "Some of these results are doubtful; see the notes after them.", "values": {"sites": {"C1": {"Vzz_1e21_V_per_m2": -2.66, "asymmetry": 0.2}, "C2": {"Vzz_1e21_V_per_m2": -1.44, "asymmetry": 0.29}, "C3": {"Vzz_1e21_V_per_m2": 3.18, "asymmetry": 0.23}, "C4": {"Vzz_1e21_V_per_m2": 2.19, "asymmetry": 0.88}, "C5": {"Vzz_1e21_V_per_m2": -1.86, "asymmetry": 0.92}, "C6": {"Vzz_1e21_V_per_m2": 3.57, "asymmetry": 0.67}, "C7": {"Vzz_1e21_V_per_m2": 4.24, "asymmetry": 0.07}, "C8": {"Vzz_1e21_V_per_m2": 3.23, "asymmetry": 0.59}, "C9": {"Vzz_1e21_V_per_m2": 3.44, "asymmetry": 0.65}, "C10": {"Vzz_1e21_V_per_m2": 3.5, "asymmetry": 0.24}, "C11": {"Vzz_1e21_V_per_m2": 2.54, "asymmetry": 0.52}, "H1": {"Vzz_1e21_V_per_m2": 2.75, "asymmetry": 0.1, "isotope": "2H", "quadrupole_coupling_size_MHz": 0.19, "highest_NQR_line_MHz": 0.147}, "H2": {"Vzz_1e21_V_per_m2": 3.03, "asymmetry": 0.17, "isotope": "2H", "quadrupole_coupling_size_MHz": 0.21, "highest_NQR_line_MHz": 0.166}, "H3": {"Vzz_1e21_V_per_m2": 3.46, "asymmetry": 0.15, "isotope": "2H", "quadrupole_coupling_size_MHz": 0.239, "highest_NQR_line_MHz": 0.188}, "H4": {"Vzz_1e21_V_per_m2": 2.54, "asymmetry": 0.05, "isotope": "2H", "quadrupole_coupling_size_MHz": 0.176, "highest_NQR_line_MHz": 0.134}, "H5": {"Vzz_1e21_V_per_m2": 3.03, "asymmetry": 0.19, "isotope": "2H", "quadrupole_coupling_size_MHz": 0.209, "highest_NQR_line_MHz": 0.167}, "H6": {"Vzz_1e21_V_per_m2": 2.61, "asymmetry": 0.09, "isotope": "2H", "quadrupole_coupling_size_MHz": 0.18, "highest_NQR_line_MHz": 0.139}, "H7": {"Vzz_1e21_V_per_m2": 3.59, "asymmetry": 0.13, "isotope": "2H", "quadrupole_coupling_size_MHz": 0.248, "highest_NQR_line_MHz": 0.194}, "H8": {"Vzz_1e21_V_per_m2": 2.75, "asymmetry": 0.06, "isotope": "2H", "quadrupole_coupling_size_MHz": 0.19, "highest_NQR_line_MHz": 0.145}, "H9": {"Vzz_1e21_V_per_m2": 2.61, "asymmetry": 0.05, "isotope": "2H", "quadrupole_coupling_size_MHz": 0.18, "highest_NQR_line_MHz": 0.137}, "H10": {"Vzz_1e21_V_per_m2": 2.8, "asymmetry": 0.08, "isotope": "2H", "quadrupole_coupling_size_MHz": 0.193, "highest_NQR_line_MHz": 0.149}, "H11": {"Vzz_1e21_V_per_m2": 2.73, "asymmetry": 0.08, "isotope": "2H", "quadrupole_coupling_size_MHz": 0.189, "highest_NQR_line_MHz": 0.146}, "O1": {"Vzz_1e21_V_per_m2": -14.8, "asymmetry": 0.34, "isotope": "17O", "quadrupole_coupling_size_MHz": 9.14, "highest_NQR_line_MHz": 2.68}, "O2": {"Vzz_1e21_V_per_m2": -13.5, "asymmetry": 0.36, "isotope": "17O", "quadrupole_coupling_size_MHz": 8.37, "highest_NQR_line_MHz": 2.45}, "O3": {"Vzz_1e21_V_per_m2": -14.0, "asymmetry": 0.43, "isotope": "17O", "quadrupole_coupling_size_MHz": 8.64, "highest_NQR_line_MHz": 2.51}, "N1": {"Vzz_1e21_V_per_m2": -8.39, "asymmetry": 0.08, "Vzz_axis": "at 53° to its shortest bond (to C)", "isotope": "14N", "quadrupole_coupling_size_MHz": 4.15, "highest_NQR_line_MHz": 3.2}, "N2": {"Vzz_1e21_V_per_m2": -4.44, "asymmetry": 0.16, "Vzz_axis": "at 87° to its shortest bond (to C)", "isotope": "14N", "quadrupole_coupling_size_MHz": 2.2, "highest_NQR_line_MHz": 1.74}, "N3": {"Vzz_1e21_V_per_m2": -6.26, "asymmetry": 0.31, "Vzz_axis": "at 88° to the line to its nearest atom, an H", "isotope": "14N", "quadrupole_coupling_size_MHz": 3.1, "highest_NQR_line_MHz": 2.57}, "N4": {"Vzz_1e21_V_per_m2": -10.0, "asymmetry": 0.15, "Vzz_axis": "at 67° to its shortest bond (to N)", "isotope": "14N", "quadrupole_coupling_size_MHz": 4.95, "highest_NQR_line_MHz": 3.9}, "N5": {"Vzz_1e21_V_per_m2": -7.33, "asymmetry": 0.56, "Vzz_axis": "at 89° to its shortest bond (to C)", "isotope": "14N", "quadrupole_coupling_size_MHz": 3.62, "highest_NQR_line_MHz": 3.22}, "N6": {"Vzz_1e21_V_per_m2": -10.6, "asymmetry": 0.42, "Vzz_axis": "at 50° to its shortest bond (to N)", "isotope": "14N", "quadrupole_coupling_size_MHz": 5.23, "highest_NQR_line_MHz": 4.47}, "N7": {"Vzz_1e21_V_per_m2": -10.2, "asymmetry": 0.46, "Vzz_axis": "at 58° to its shortest bond (to C)", "isotope": "14N", "quadrupole_coupling_size_MHz": 5.02, "highest_NQR_line_MHz": 4.35}, "N8": {"Vzz_1e21_V_per_m2": -5.93, "asymmetry": 0.29, "Vzz_axis": "at 89° to the line to its nearest atom, an H", "isotope": "14N", "quadrupole_coupling_size_MHz": 2.93, "highest_NQR_line_MHz": 2.41}, "N9": {"Vzz_1e21_V_per_m2": -10.6, "asymmetry": 0.49, "Vzz_axis": "at 58° to its shortest bond (to C)", "isotope": "14N", "quadrupole_coupling_size_MHz": 5.26, "highest_NQR_line_MHz": 4.58}}}, "structure": {"cell": {"a": 8.204, "b": 9.12, "c": 10.296, "alpha": 68.02, "beta": 91.91, "gamma": 63.16}, "sites": [["C", "2i", 0.0154, 0.2437, 0.4004], ["C", "2i", 0.0137, 0.49, 0.2569], ["C", "2i", 0.0271, 0.3185, 0.8023], ["C", "2i", 0.1162, 0.3576, 0.2108], ["C", "2i", 0.1882, 0.0444, 0.2827], ["C", "2i", 0.2895, 0.6889, 0.8638], ["C", "2i", 0.3478, 0.9119, 0.128], ["C", "2i", 0.3812, 0.5297, 0.8451], ["C", "2i", 0.388, 0.8306, 0.677], ["C", "2i", 0.4059, 0.3414, 0.4503], ["C", "2i", 0.4807, 0.6703, 0.6604], ["H", "2i", 0.0099, 0.8516, 0.5148], ["H", "2i", 0.1754, 0.0847, 0.7759], ["H", "2i", 0.2003, 0.2666, 0.6643], ["H", "2i", 0.2139, 0.6938, 0.9483], ["H", "2i", 0.2231, 0.527, 0.5135], ["H", "2i", 0.239, 0.8791, 0.1101], ["H", "2i", 0.3203, 0.6114, 0.3735], ["H", "2i", 0.3767, 0.4084, 0.9133], ["H", "2i", 0.3937, 0.9516, 0.6089], ["H", "2i", 0.392, 0.9564, 0.0292], ["H", "2i", 0.4668, 0.7929, 0.2145], ["O", "2i", 0.0449, 0.7384, 0.1019], ["O", "2i", 0.1774, 0.9108, 0.3553], ["O", "2i", 0.4, 0.206, 0.5352], ["N", "2i", 0.0458, 0.5848, 0.6268], ["N", "2i", 0.1139, 0.2019, 0.304], ["N", "2i", 0.1452, 0.2164, 0.7447], ["N", "2i", 0.2071, 0.3553, 0.1037], ["N", "2i", 0.2707, 0.0625, 0.1683], ["N", "2i", 0.283, 0.2122, 0.0836], ["N", "2i", 0.2924, 0.8395, 0.7791], ["N", "2i", 0.3124, 0.5058, 0.4473], ["N", "2i", 0.4766, 0.5203, 0.7441]], "relaxed_in": "r²SCAN+rVV10", "starting_structure": "a measured one from the Crystallography Open Database"}, "ground_state": {"method": "r²SCAN+rVV10", "program": "dft", "energy_above_hull_meV_per_atom": 229, "magnetic_order": "none"}, "notes_on_the_results": {"notes": ["By Löwdin's projections, N6's p orbital along the axis of Vzz holds 1.49 electrons, and the two across it 1.03 each on average; N7's p orbital along the axis of Vzz holds 1.60 electrons, and the two across it 1.13 each on average; N9's p orbital along the axis of Vzz holds 1.62 electrons, and the two across it 1.12 each on average. These counts move charge from anions to cations, so they compare only between sites with like neighbours, and to about 0.03 electron. In our tests such counts followed large changes of a gradient, but not always those of about 10%.", "Where the asymmetry is near 1, Vzz's sign and axis say little.", "The remaining notes are on the crystal's structure and ground state.", "Its volume ends 8% smaller than in the measured structure from which it began. The calculation leaves out thermal and zero-point expansion."]}, "run_times": {"this_property": ["r²SCAN+rVV10 single point with electric field gradients (68 atoms, 80 k-points): 37 s on 16 vCPUs (Intel Xeon).", "r²SCAN+rVV10 single point (68 atoms, 80 k-points): 55 s on 16 vCPUs (Intel Xeon).", "Together these used 25 vCPU-minutes."]}}